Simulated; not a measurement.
{"title": "Co-reactant's ligand exchange, on β-Si₃N₄(0001) with 6.0 NH₂ and 6.0 NH per nm²: first SiH(NMe₂)₃ binds at N–H and loses NMe₂ as HNMe₂; and in this step N₂H₄ replaces the grafted group's NMe₂ with NHNH₂, releasing HNMe₂", "sort": "co-reactant's ligand exchange", "process": "Steps of this sort occur in a co-reactant's half-cycle of atomic layer deposition. These molecules and this surface are one of many combinations that were calculated for comparison, and need not be a working process.", "equation": "N–SiH(NMe₂)₂* + N₂H₄ → N–SiH(NMe₂)(NHNH₂)* + HNMe₂", "notation": "A star marks what is bound to the surface. The atoms before a grafted atom count the surface's hydrogens that its ligands have taken, and it may be bonded to more. NMe₂ is dimethylamido.", "surface": "β-Si₃N₄(0001) with 6.0 NH₂ and 6.0 NH per nm², carrying the product of N–H* + SiH(NMe₂)₃ → N–SiH(NMe₂)₂* + HNMe₂. Its Si atom is bonded to one NH of the face's own", "molecules": ["SiH(NMe₂)₃, tris(dimethylamino)silane (3DMAS)", "N₂H₄, hydrazine", "HNMe₂, dimethylamine"], "series": [{"series": "on several surfaces: first SiH(NMe₂)₃ binds at X–H and loses NMe₂ as HNMe₂; and in this step N₂H₄ replaces the grafted group's NMe₂ with NHNH₂, releasing HNMe₂", "what_changes": "the surface", "here": "β-Si₃N₄(0001) with 6.0 NH₂ and 6.0 NH per nm²"}, {"series": "on β-Si₃N₄(0001) with 6.0 NH₂ and 6.0 NH per nm²: first SiHL₃ binds at N–H and loses L as HL; and in this step N₂H₄ replaces the grafted group's L with NHNH₂, releasing HL", "what_changes": "the ligand L", "here": "NMe₂"}, {"series": "on β-Si₃N₄(0001) with 6.0 NH₂ and 6.0 NH per nm²: first SiH(NMe₂)₃ binds at N–H and loses NMe₂ as HNMe₂; and in this step HY replaces the grafted group's NMe₂ with Y, releasing HNMe₂", "what_changes": "the molecule HY", "here": "N₂H₄"}], "method": {"slab": "The slab was cut from the bulk crystal, with five atomic planes. Its lowest layers are held at the bulk's places, and their cut bonds are capped with H. Its top was annealed with the learned potential PET-MAD-S 1.6, and r²SCAN+rVV10 then chose among several forms. The cell has r²SCAN+rVV10's own lattice constants. The crystal's own narrow channels run straight through the slab, to its held back. For this record DFT relaxed all but the 60 held atoms of the slab's 178 (Si₄₆C₄H₅₇N₇₁), in a periodic cell of 13.16 by 13.16 Å at 120° (1.50 nm²) that is 25 Å high.", "dft": "Plane-wave PAW DFT in our DFT code, with a cutoff of 510 eV (around which the plane waves fade out), the Γ point alone, Gaussian smearing of 0.01 eV and a dipole correction. Each gas is one molecule in a box, at the same cutoff. Structures were converged on r²SCAN+rVV10's own forces, to 0.03 eV/Å unless a doubt says otherwise, by our optimiser, in which a learned potential only chooses the next point. Each energy is then a single point with a search for lower electronic states, magnetic ones included. The values in HSE06-D3(BJ), rev-vdW-DF2, RPBE and ωB97M-V are such single points on r²SCAN+rVV10's structures, and not those methods' own minima or saddles. RPBE has no dispersion term, so can put a state that dispersion binds, as it does a large adsorbed molecule, far too high.", "search": "Paths were searched with the potential PET-MAD (PET-MAD-S 1.6, learned from r²SCAN without spin), with D3(BJ) added. From 8 choices of reacting atoms it relaxed 224 poses with the bonds half made, tried to climb from 32 of them to saddles, and drove the bonds from 20 other starts, and found 39 paths, repeats included. The choices were of these sorts: at the grafted Si, with the molecule's hydrogen going straight to the NMe₂; at the grafted Si, with the molecule's proton passed on by an NH₂ bonded to one Si; at the grafted Si, with the molecule's proton passed on by an NH bonded to two Si. A second learned potential made 177 further searches for saddles and relaxed 200 poses of the adsorbed gas. 8 of the lowest paths were then tried in DFT. The record gives one that runs downhill from the gas if there is one, and otherwise the lowest, preferring those without side reactions. Each saddle has a negative curvature in DFT, and was followed down on both sides. A lower path, or another reaction altogether, may exist. Any barrier between the gas and the path's start wasn't searched for in DFT.", "clusters": "A value “on a cluster” is the slab's in ωB97M-V, plus the named method's less ωB97M-V's on C2H15N5Si, which is cut from each structure around the reacting atoms, with H on its 3 cut bonds. A gas is its own cluster. Those runs are our DFT code's, all-electron and scalar-relativistic, with the functionals in x2c-TZVPPall with added diffuse functions, and with no counterpoise correction. CCSD(T) is on restricted Hartree–Fock orbitals, with a frozen core and frozen natural orbitals, in x2c-TZVPPall, and MP2 adds the step to x2c-QZVPPall with diffuse functions, without extrapolating. Whatever the cluster leaves out, such as most of a molecule's binding by dispersion, stays the hybrid's. As a test of the cut, the change from r²SCAN+rVV10 to ωB97M-V in the barrier differs by 0.01 eV between cluster and slab, or 1% of that value.", "zero_point_terms": "They are harmonic, from the vibrations of 20 atoms at and around the reacting bonds, with all the others held. Each is for r²SCAN+rVV10's own states, and needn't suit a method whose value is between others.", "warnings": "The optimiser's points go through the program's interface for dynamics, which can warn of a trajectory's energy whenever the search jumps to an unrelated structure. A real change of electronic state at a given structure shows against its single point, and is then listed as a doubt."}, "known_errors": ["This sort of step missed our check against measurements. Against 4 measured apparent activation energies, of silanes with silica's OH and of water with Al–CH₃, with zero-point terms added, r²SCAN+rVV10 was off by 0.27 eV on average (31% of their mean size), and too low in 2. On the same structures the error was 0.26 eV (30%) in HSE06-D3(BJ), 0.28 eV (33%) in rev-vdW-DF2, 0.48 eV (56%) in RPBE. Of 5 differences over 0.3 eV between those cases, r²SCAN+rVV10 had the right sign in 3, and was off by 0.45 eV (55%) on average. One reference was measured in supercritical CO₂, and one is our slope through two measured rates. No barrier of a metal precursor, or on a nitride, was checked. As a rough test of energies, one molecule's ligand exchanges in r²SCAN+rVV10 released this share of a whole cycle's measured heat, which includes the film's condensation: 72% for Al₂O₃.", "In 97 random steps of this kind, searched with one potential, a second search with twice the tries found a path more than 0.1 eV lower, or one with no barrier, in 16, where barriers averaged 0.9 eV. Three slower ones hadn't ended, and neither search can find a mechanism that wasn't among its routes.", "On our structures, mostly of non-metals, VASP's single points repeated 133 of r²SCAN+rVV10's barriers to 0.008 eV on average (1% of their mean size), and 159 reaction energies to 0.012 eV (1%). A finer k-mesh moved such values by under 0.01 eV on average (under 1%), and by 0.17 eV at most.", "Energies are electronic ones, extrapolated to no smearing, with no zero-point, thermal or entropy terms and no spin–orbit coupling. They hold for this slab and coverage, and the slab's size wasn't varied for this case."], "doubts": ["Some of these results are doubtful; see the notes after them."], "reacting_bonds": {"site_and_mechanism": "at the grafted Si, with the molecule's hydrogen going straight to the NMe₂", "bonds_to_form": ["H181–N171", "Si159–N179"], "bonds_to_break": ["N179–H181"], "bonds_free_to_break_or_stay": ["Si159–N171"]}, "outcome": "One saddle was found on the path.", "values": [{"quantity": "barrier", "definition": "The energy of the saddle less that of the adsorbed complex. The path itself starts 0.11 eV above the latter, and no barrier between those two was calculated.", "eV": {"r²SCAN+rVV10": 1.36, "CCSD(T) on a cluster": 1.54, "HSE06-D3(BJ)": 1.47, "rev-vdW-DF2": 1.37, "RPBE": 1.61, "ωB97M-V": 1.57}, "agreement": "The slab's 4 methods with dispersion span 0.21 eV, or 15% of r²SCAN+rVV10's value.", "zero_point_term_to_add_eV": {"r²SCAN+rVV10": -0.07}}, {"quantity": "saddle's energy from the gas", "definition": "The energy of the saddle less that of the reactants apart. It's negative where the saddle lies below the gas's level.", "eV": {"r²SCAN+rVV10": 0.85, "CCSD(T) on a cluster": 1.04, "HSE06-D3(BJ)": 0.99, "rev-vdW-DF2": 0.91, "RPBE": 1.66, "ωB97M-V": 1.07}, "agreement": "The slab's 4 methods with dispersion agree on the sign, and span 0.22 eV, or 26% of r²SCAN+rVV10's value. RPBE, without dispersion, has the same sign as r²SCAN+rVV10.", "zero_point_term_to_add_eV": {"r²SCAN+rVV10": -0.01}}, {"quantity": "reverse barrier", "definition": "The energy of the saddle less that of the path's end.", "eV": {"r²SCAN+rVV10": 1.16, "CCSD(T) on a cluster": 1.32, "HSE06-D3(BJ)": 1.26, "rev-vdW-DF2": 1.16, "RPBE": 1.64, "ωB97M-V": 1.35}, "agreement": "The slab's 4 methods with dispersion span 0.19 eV, or 16% of r²SCAN+rVV10's value.", "zero_point_term_to_add_eV": {"r²SCAN+rVV10": -0.07}}, {"quantity": "largest rise", "definition": "Each method's own largest rise from one state to a later one, between the reactants and the products, among the states that it calculated. In r²SCAN+rVV10 it's from the adsorbed complex to the saddle.", "eV": {"r²SCAN+rVV10": 1.36, "CCSD(T) on a cluster": 1.54, "HSE06-D3(BJ)": 1.47, "rev-vdW-DF2": 1.37, "RPBE": 1.66, "ωB97M-V": 1.57}, "agreement": "The slab's 4 methods with dispersion span 0.21 eV, or 15% of r²SCAN+rVV10's value.", "zero_point_term_to_add_eV": {"r²SCAN+rVV10": -0.07}}, {"quantity": "adsorption energy", "definition": "The energy of the adsorbed complex less that of the reactants apart. It's negative where the gas binds, before it reacts. Only places near the reacting sites were searched.", "eV": {"r²SCAN+rVV10": -0.52, "CCSD(T) on a cluster": -0.5, "HSE06-D3(BJ)": -0.48, "rev-vdW-DF2": -0.46, "RPBE": 0.05, "ωB97M-V": -0.5}, "agreement": "The slab's 4 methods with dispersion agree on the sign, and span 0.06 eV, or 12% of r²SCAN+rVV10's value. RPBE, without dispersion, has the opposite sign to r²SCAN+rVV10.", "zero_point_term_to_add_eV": {"r²SCAN+rVV10": 0.05}}, {"quantity": "reaction energy", "definition": "The energy of the products apart less that of the reactants apart. It's negative where the step releases energy. The surface after was relaxed from this path's end, and may not be in its lowest form.", "eV": {"r²SCAN+rVV10": -0.04, "CCSD(T) on a cluster": 0.01, "HSE06-D3(BJ)": -0.01, "rev-vdW-DF2": -0.02, "RPBE": -0.14, "ωB97M-V": 0.01}, "agreement": "The slab's 4 methods with dispersion lie on both sides of zero, and span 0.05 eV. RPBE, without dispersion, has the same sign as r²SCAN+rVV10.", "zero_point_term_to_add_eV": {"r²SCAN+rVV10": 0.01}}, {"quantity": "reaction energy before anything leaves", "definition": "The energy of the path's end less that of the reactants apart.", "eV": {"r²SCAN+rVV10": -0.31, "CCSD(T) on a cluster": -0.27, "HSE06-D3(BJ)": -0.27, "rev-vdW-DF2": -0.24, "RPBE": 0.02, "ωB97M-V": -0.28}, "agreement": "The slab's 4 methods with dispersion agree on the sign, and span 0.07 eV, or 23% of r²SCAN+rVV10's value.", "zero_point_term_to_add_eV": {"r²SCAN+rVV10": 0.06}}, {"quantity": "desorption energy of what leaves", "definition": "The energy of the products apart less that of the path's end. It includes the surface's relaxation afterwards, and no barrier to it was searched for.", "eV": {"r²SCAN+rVV10": 0.27, "CCSD(T) on a cluster": 0.29, "HSE06-D3(BJ)": 0.25, "rev-vdW-DF2": 0.23, "RPBE": -0.17, "ωB97M-V": 0.29}, "agreement": "The slab's 4 methods with dispersion agree on the sign, and span 0.06 eV, or 22% of r²SCAN+rVV10's value. RPBE, without dispersion, has the opposite sign to r²SCAN+rVV10.", "zero_point_term_to_add_eV": {"r²SCAN+rVV10": -0.04}}], "rate_constants": {"about": "log₁₀ of rates in s⁻¹ over one saddle at one site, by harmonic transition-state theory. Each takes its method's energies, and r²SCAN+rVV10's quantum vibrations of the atoms that the zero-point terms cover, with those under 50 cm⁻¹ raised to that. The spread is that of the methods with dispersion. It isn't the whole error, since tunnelling, other paths, anharmonic motion and the other atoms' entropy are left out. None is given where a barrier is too low for the theory, or from a molecule that the method binds by under 3kT. They haven't been checked against measurements, and aren't rates of growth or etching.", "tables": [{"of": "From the gas over the saddle. It's for a free site and an ideal gas at 1 Torr, and holds while adsorbed molecules mostly desorb again. None is given where they would mostly fill the site.", "rates": [{"celsius": 100, "log10_per_second": {"r²SCAN+rVV10": -10.7, "CCSD(T) on a cluster": -13.4, "HSE06-D3(BJ)": -12.7, "rev-vdW-DF2": -11.6, "RPBE": -21.7, "ωB97M-V": -13.7}, "spread_in_decades": 3.0}, {"celsius": 200, "log10_per_second": {"r²SCAN+rVV10": -8.3, "CCSD(T) on a cluster": -10.4, "HSE06-D3(BJ)": -9.9, "rev-vdW-DF2": -9.0, "RPBE": -17.0, "ωB97M-V": -10.7}, "spread_in_decades": 2.4}, {"celsius": 300, "log10_per_second": {"r²SCAN+rVV10": -6.7, "CCSD(T) on a cluster": -8.5, "HSE06-D3(BJ)": -8.0, "rev-vdW-DF2": -7.3, "RPBE": -13.9, "ωB97M-V": -8.7}, "spread_in_decades": 2.0}, {"celsius": 400, "log10_per_second": {"r²SCAN+rVV10": -5.6, "CCSD(T) on a cluster": -7.1, "HSE06-D3(BJ)": -6.7, "rev-vdW-DF2": -6.1, "RPBE": -11.7, "ωB97M-V": -7.3}, "spread_in_decades": 1.7}]}, {"of": "From the adsorbed complex over the saddle. The molecule can desorb instead, so this doesn't rank gases by how readily they react.", "rates": [{"celsius": 100, "log10_per_second": {"r²SCAN+rVV10": -6.0, "CCSD(T) on a cluster": -8.4, "HSE06-D3(BJ)": -7.5, "rev-vdW-DF2": -6.1, "RPBE": null, "ωB97M-V": -8.7}, "spread_in_decades": 2.7}, {"celsius": 200, "log10_per_second": {"r²SCAN+rVV10": -2.3, "CCSD(T) on a cluster": -4.2, "HSE06-D3(BJ)": -3.5, "rev-vdW-DF2": -2.4, "RPBE": null, "ωB97M-V": -4.5}, "spread_in_decades": 2.2}, {"celsius": 300, "log10_per_second": {"r²SCAN+rVV10": 0.1, "CCSD(T) on a cluster": -1.5, "HSE06-D3(BJ)": -0.9, "rev-vdW-DF2": 0.0, "RPBE": null, "ωB97M-V": -1.7}, "spread_in_decades": 1.8}, {"celsius": 400, "log10_per_second": {"r²SCAN+rVV10": 1.7, "CCSD(T) on a cluster": 0.4, "HSE06-D3(BJ)": 0.9, "rev-vdW-DF2": 1.7, "RPBE": null, "ωB97M-V": 0.2}, "spread_in_decades": 1.5}]}, {"of": "Backwards from the path's end over the saddle. The molecule can desorb instead, so this doesn't rank gases by how readily they react.", "rates": [{"celsius": 100, "log10_per_second": {"r²SCAN+rVV10": -3.6, "CCSD(T) on a cluster": -5.8, "HSE06-D3(BJ)": -4.9, "rev-vdW-DF2": -3.6, "RPBE": null, "ωB97M-V": -6.2}, "spread_in_decades": 2.6}, {"celsius": 200, "log10_per_second": {"r²SCAN+rVV10": -0.5, "CCSD(T) on a cluster": -2.3, "HSE06-D3(BJ)": -1.6, "rev-vdW-DF2": -0.5, "RPBE": null, "ωB97M-V": -2.6}, "spread_in_decades": 2.1}, {"celsius": 300, "log10_per_second": {"r²SCAN+rVV10": 1.4, "CCSD(T) on a cluster": 0.0, "HSE06-D3(BJ)": 0.6, "rev-vdW-DF2": 1.4, "RPBE": null, "ωB97M-V": -0.2}, "spread_in_decades": 1.6}, {"celsius": 400, "log10_per_second": {"r²SCAN+rVV10": 2.8, "CCSD(T) on a cluster": 1.6, "HSE06-D3(BJ)": 2.1, "rev-vdW-DF2": 2.8, "RPBE": null, "ωB97M-V": 1.4}, "spread_in_decades": 1.4}]}]}, "notes": ["Where two minima follow each other on the path, the saddle between them wasn't located. They can differ in conformation or in bonding.", "A separate search over sites and conformers found no product of this equation alone that lies more than 0.05 eV below this path's.", "The first path began above the adsorbed complex, and had its top at +1.04 eV from the reactants apart in r²SCAN+rVV10. So the potential also drove the step's bonds from that complex, and DFT tried the lowest of those paths. This record gives the second path. The first's last energy is +0.14 eV."], "states": {"about": "All of these are r²SCAN+rVV10's, unless a key names another method. An atom's number is its place in the cell, and a bonded neighbour is any atom within about 1.3 times the sum of the covalent radii, which at a saddle can be a mere contact. Energies count from the surface before the step, with any arriving gas far away. An imaginary wavenumber is from DFT's curvature along a direction that the optimiser's model gave, so its size is a lower limit. Stiff vibrations are the harmonic ones above 1300 cm⁻¹, of the atoms around the reacting bonds alone. A slab's gap and edges are those of the whole thin slab at its k-points, surface states and underside included, so they aren't the material's own. Where a molecule has no bound empty level, its LUMO is a state of its box. The dipole is the whole cell's, and is positive where its positive end is on top.", "in_order": [{"state": "the surface before the step", "is": "a minimum", "lengths_Å": {"Si159–N171": 1.72}, "bonded_neighbours_Å": {"Si159": "H160 1.49, N133 1.71, N171 1.72, N162 1.72", "N171": "C170 1.45, C172 1.45, Si159 1.72"}, "bader_charges_e": {"Si159": 3.12, "N171": -1.53}, "gap_eV": {"r²SCAN+rVV10": 3.73, "HSE06-D3(BJ)": 4.22}, "band_edges_from_the_vacuum_eV": {"r²SCAN+rVV10": {"highest_filled": -4.39, "lowest_empty": -0.66}, "HSE06-D3(BJ)": {"highest_filled": -4.98, "lowest_empty": -0.77}}, "dipole_e_Å": 0.64}, {"state": "the arriving gas", "is": "a molecule of N₂H₄", "lengths_Å": {"N179–H181": 1.02}, "stiff_vibrations_per_cm": [1305, 1338, 1673, 1686, 3441, 3453, 3547, 3556], "bonded_neighbours_Å": {"N179": "H182 1.01, H181 1.02, N180 1.43", "H181": "N179 1.02"}, "bader_charges_e": {"N179": -0.69, "H181": 0.33}, "homo_lumo_gap_eV": {"r²SCAN+rVV10": 5.77, "HSE06-D3(BJ)": 6.32}}, {"state": "the adsorbed complex", "is": "a minimum off the path, the lowest that was found with the gas whole, which may lie at another site", "energy_eV": -0.52, "lengths_Å": {"N179–H181": 1.02, "N180–H145": 2.2, "N179–H153": 2.24}, "bonded_neighbours_Å": {"H145": "N141 1.02", "H153": "N150 1.02", "N179": "H181 1.02, H182 1.02, N180 1.44", "N180": "H183 1.01, H184 1.02, N179 1.44", "H181": "N179 1.02"}, "bader_charges_e": {"H145": 0.39, "H153": 0.41, "N179": -0.71, "N180": -0.7, "H181": 0.35, "sum over the atoms from the gas": 0.01}, "gap_eV": {"r²SCAN+rVV10": 3.52, "HSE06-D3(BJ)": 3.95}, "dipole_e_Å": 0.91}, {"state": "the path's start", "is": "a minimum", "energy_eV": -0.41, "lengths_Å": {"H181–N171": 3.79, "Si159–N179": 4.51, "N179–H181": 1.02, "Si159–N171": 1.73}}, {"state": "intermediate 1", "is": "a minimum", "energy_eV": 0.24, "lengths_Å": {"H181–N171": 2.4, "Si159–N179": 2.26, "N179–H181": 1.01, "Si159–N171": 1.77}}, {"state": "the saddle", "is": "a saddle", "energy_eV": 0.85, "lengths_Å": {"H181–N171": 1.26, "Si159–N179": 2.01, "N179–H181": 1.32, "Si159–N171": 1.95}, "angles_deg": {"N179–H181–N171": 134, "Si159–N171–H181": 78, "H181–N179–Si159": 74, "N171–Si159–N179": 74}, "imaginary_wavenumber_per_cm": 1153, "bonded_neighbours_Å": {"Si159": "H160 1.52, N133 1.74, N162 1.75, N171 1.95, N179 2.01", "N171": "H181 1.26, C172 1.45, C170 1.45, Si159 1.95", "N179": "H182 1.01, H181 1.32, N180 1.44, Si159 2.01", "H181": "N171 1.26, N179 1.32"}, "bader_charges_e": {"Si159": 3.1, "N171": -1.37, "N179": -1.01, "H181": 0.49}, "gap_eV": {"r²SCAN+rVV10": 3.68, "HSE06-D3(BJ)": 4.17}, "dipole_e_Å": 0.71}, {"state": "the path's end", "is": "a minimum", "energy_eV": -0.31, "lengths_Å": {"H181–N171": 1.01, "Si159–N179": 1.73, "N179–H181": 3.86, "Si159–N171": 3.7}, "bonded_neighbours_Å": {"Si159": "H160 1.49, N133 1.71, N162 1.72, N179 1.73", "N171": "H181 1.01, C172 1.45, C170 1.45", "N179": "H182 1.01, N180 1.44, Si159 1.73", "H181": "N171 1.01"}, "bader_charges_e": {"Si159": 3.12, "N171": -1.03, "N179": -1.18, "H181": 0.34}, "gap_eV": {"r²SCAN+rVV10": 3.8, "HSE06-D3(BJ)": 4.27}, "dipole_e_Å": 0.69}, {"state": "the surface after the step", "is": "a minimum", "lengths_Å": {"Si159–N179": 1.73}, "stiff_vibrations_per_cm": [1320, 1397, 1687, 2174, 3394, 3438, 3478, 3557], "bonded_neighbours_Å": {"Si159": "H160 1.49, N133 1.70, N162 1.72, N179 1.73", "N179": "H182 1.01, N180 1.44, Si159 1.73"}, "bader_charges_e": {"Si159": 3.13, "N179": -1.19}, "gap_eV": {"r²SCAN+rVV10": 3.89, "HSE06-D3(BJ)": 4.38}, "band_edges_from_the_vacuum_eV": {"r²SCAN+rVV10": {"highest_filled": -4.52, "lowest_empty": -0.62}, "HSE06-D3(BJ)": {"highest_filled": -5.11, "lowest_empty": -0.73}}, "dipole_e_Å": 0.54}, {"state": "the leaving gas", "is": "a molecule of C₂H₇N", "lengths_Å": {"H181–N171": 1.01}, "bonded_neighbours_Å": {"N171": "H181 1.01, C170 1.45, C172 1.45", "H181": "N171 1.01"}, "bader_charges_e": {"N171": -1.03, "H181": 0.34}, "homo_lumo_gap_eV": {"r²SCAN+rVV10": 5.15, "HSE06-D3(BJ)": 5.6}}]}, "structures": {"about": "Positions in Å of the reacting groups and the atoms that hold them, with the vacuum along +z. The slab is periodic in its plane, so two bonded atoms may be printed a cell apart. The minima and saddles are r²SCAN+rVV10's.", "the path's start": "N133 1.97 8.91 14.44; Si159 2.33 9.34 16.05; H160 2.05 10.79 16.27; N162 1.45 8.25 17.07; C170 4.54 7.85 16.62; N171 3.99 9.19 16.50; C172 4.69 10.15 17.32; H173 4.10 7.18 15.87; H174 4.36 7.41 17.62; H175 5.62 7.85 16.44; H176 5.71 10.31 16.96; H177 4.17 11.11 17.30; H178 4.76 9.83 18.37; N179 2.42 5.03 17.37; N180 2.19 3.83 16.61; H181 2.19 5.87 16.85; H182 3.42 5.08 17.56; H183 2.16 4.01 15.61; H184 1.28 3.47 16.88", "the saddle": "N133 1.96 8.98 14.53; Si159 1.76 9.52 16.17; H160 1.97 11.00 15.90; N162 0.25 9.77 17.02; C170 4.58 9.55 16.67; N171 3.30 9.57 17.36; C172 3.24 10.61 18.38; H173 4.62 8.71 15.98; H174 5.40 9.45 17.39; H175 4.74 10.47 16.09; H176 3.27 11.61 17.92; H177 2.30 10.53 18.94; H178 4.08 10.52 19.07; N179 1.92 7.68 16.95; N180 2.40 6.48 16.31; H181 2.84 8.41 17.55; H182 1.20 7.40 17.60; H183 3.35 6.65 15.99; H184 1.85 6.33 15.46", "the path's end": "N133 2.01 8.95 14.45; Si159 2.43 9.51 16.00; H160 3.52 10.52 15.90; N162 1.17 10.32 16.84; C170 5.75 9.93 18.00; N171 4.67 10.53 18.77; C172 4.83 11.97 18.88; H173 5.63 8.84 17.97; H174 6.76 10.17 18.39; H175 5.70 10.30 16.97; H176 4.76 12.42 17.88; H177 4.03 12.39 19.49; H178 5.79 12.28 19.32; N179 2.97 8.11 16.86; N180 4.12 7.39 16.37; H181 4.65 10.12 19.69; H182 3.06 8.22 17.86; H183 4.74 8.01 15.86; H184 3.80 6.69 15.70"}, "notes_on_the_results": {"doubts": ["Intermediate 1 lies 0.65 eV above the path's start. No path up to it was converged, so a higher saddle may lie there."]}, "run_times": ["search for the lowest product with the learned potential PET-MAD and D3(BJ), 2 runs (184 to 188 atoms): 751 to 1,027 s each on 16 vCPUs (AMD EPYC, Intel Xeon).", "first guesses at the step's saddles with the learned potential PET-MAD and D3(BJ), 2 runs (184 to 188 atoms): 874 to 1,487 s each on 16 vCPUs (AMD EPYC).", "relaxations with a learned potential, and not DFT, 3 runs (174 to 184 atoms): 57 to 65 s each on one shared H100.", "checks of the proposed structures with the learned potential PET-MAD and D3(BJ), 3 runs (184 to 188 atoms): 111 to 730 s each on 8 vCPUs (AMD EPYC).", "r²SCAN+rVV10 relaxation in our DFT code, with the learned potential PET-MAD choosing the steps, 17 runs (159 to 184 atoms): 33 to 351 s each on 16 vCPUs (AMD EPYC, AMD EPYC 9755, Intel Xeon).", "r²SCAN+rVV10 single point in our DFT code, with a search for lower electronic states, 25 runs (159 to 184 atoms): 46 to 417 s each on 16 vCPUs (AMD EPYC, AMD EPYC 9755, Intel Xeon, Intel Xeon 6975P-C).", "r²SCAN+rVV10 relaxation of a molecule in our DFT code, with the learned potential PET-MAD choosing the steps, 5 runs (6 to 29 atoms): 12 to 89 s each on 8 vCPUs (AMD EPYC, AMD EPYC 9755, Intel Xeon).", "r²SCAN+rVV10 single point of a molecule in our DFT code, with a search for lower electronic states, 5 runs (6 to 29 atoms): 12 to 102 s each on 8 vCPUs (AMD EPYC, AMD EPYC 9755, Intel Xeon).", "search for the step's paths with the learned potential PET-MAD and D3(BJ) (184 atoms): 7,952 s on 16 vCPUs (AMD EPYC).", "searches for saddles and their ends with a learned potential, and not DFT, 3 runs (184 atoms): 62 to 461 s each on one shared H100.", "turning groups about their bonds, with no energies: 4 s on 4 vCPUs (AMD EPYC).", "r²SCAN+rVV10 search for saddles and their ends in our DFT code, with the learned potential PET-MAD choosing the steps, 2 runs (184 atoms): 1,790 to 4,329 s each on 16 vCPUs (AMD EPYC 9755, Intel Xeon).", "rev-vdW-DF2 single point in our DFT code, with a search for lower electronic states, 2 runs (174 to 178 atoms): 55 to 89 s each on 16 vCPUs (AMD EPYC, Intel Xeon).", "RPBE single point in our DFT code, with a search for lower electronic states, 2 runs (174 to 178 atoms): 34 to 113 s each on 16 vCPUs (AMD EPYC, Intel Xeon).", "HSE06-D3(BJ) single point in our DFT code, with a search for lower electronic states, 2 runs (174 to 178 atoms): 18 to 20 s each on one H100.", "ωB97M-V single point in our DFT code, with a search for lower electronic states, 2 runs (174 to 178 atoms): 25 to 32 s each on one H100.", "rev-vdW-DF2 single point of a molecule in our DFT code, with a search for lower electronic states, 2 runs (6 to 10 atoms): 9 to 21 s each on 8 vCPUs (AMD EPYC, Intel Xeon).", "RPBE single point of a molecule in our DFT code, with a search for lower electronic states, 2 runs (6 to 10 atoms): 5 to 11 s each on 8 vCPUs (AMD EPYC, Intel Xeon).", "HSE06-D3(BJ) single point of a molecule in our DFT code, with a search for lower electronic states, 2 runs (6 to 10 atoms): 11 to 24 s each on 8 vCPUs (AMD EPYC).", "ωB97M-V single point of a molecule in our DFT code, with a search for lower electronic states, 2 runs (6 to 10 atoms): 32 to 57 s each on 8 vCPUs (AMD EPYC).", "rev-vdW-DF2 single points on 4 structures in our DFT code, with a search for lower electronic states, 2 runs (184 atoms): 372 to 374 s each on 16 vCPUs (AMD EPYC 9755, Intel Xeon).", "RPBE single points on 4 structures in our DFT code, with a search for lower electronic states, 2 runs (184 atoms): 120 to 206 s each on 16 vCPUs (AMD EPYC 9755, Intel Xeon).", "HSE06-D3(BJ) single points on 4 structures in our DFT code, with a search for lower electronic states, 2 runs (184 atoms): 64 to 74 s each on one H100.", "ωB97M-V single points on 4 structures in our DFT code, with a search for lower electronic states, 2 runs (184 atoms): 94 to 106 s each on one H100.", "r²SCAN+rVV10 force constants by finite differences in our DFT code, 8 runs (174 to 184 atoms): 495 to 3,024 s each on 16 vCPUs (AMD EPYC, AMD EPYC 9755, Intel Xeon, Intel Xeon 6975P-C).", "r²SCAN+rVV10 force constants by finite differences in our DFT code, 2 runs (6 to 10 atoms): 61 to 202 s each on 8 vCPUs (AMD EPYC).", "search for paths from the adsorbed complex with the learned potential PET-MAD and D3(BJ) (184 atoms): 4,694 s on 8 vCPUs (AMD EPYC 9755).", "r²SCAN+rVV10 search for a saddle in our DFT code, with the learned potential PET-MAD choosing the steps, 2 runs (184 atoms): 329 to 372 s each on 16 vCPUs (AMD EPYC 9755).", "single points of a molecule or a capped cluster in HSE06-D3(BJ), ωB97M-V, r²SCAN+rVV10, in a triple-zeta basis, in our DFT code, 7 runs (6 to 23 atoms): 6 to 30 s each on 8 vCPUs (AMD EPYC, AMD EPYC 9755, Intel Xeon).", "CCSD(T) of a molecule or a capped cluster in a triple-zeta basis, with MP2 in a quadruple-zeta one, in our DFT code, 4 runs (17 to 23 atoms): 52 to 228 s each on 16 vCPUs (AMD EPYC, AMD EPYC 9755, Intel Xeon).", "CCSD(T) of a molecule or a capped cluster in a triple-zeta basis, with MP2 in a quadruple-zeta one, in our DFT code, 3 runs (6 to 13 atoms): 15 to 102 s each on 8 vCPUs (AMD EPYC, AMD EPYC 9755, Intel Xeon)."]}